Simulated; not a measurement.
{"formula": "Er3Al5O12", "space_group": "Ia-3d", "property": "relaxed structure and ground state", "method": {"name": "BLYP", "program": "our DFT code", "in_general": "The crystal is relaxed with density functional theory in our DFT code, a plane-wave PAW code, using BLYP, a GGA functional, with spin. DFT starts from a learned potential's guess (PET-MAD or PET-OMat) where that lies near the starting structure, and from the starting structure too where the guess goes far. A few collinear magnetic orders are tried wherever a moment survives, and the relaxation keeps the starting symmetry unless such an order lowers it. All this is at 0 K, for perfectly ordered crystals, without zero-point energy, spin–orbit coupling, a Hubbard U or long-range dispersion forces.", "caveats": ["Holding 4f in the core can leave false steps in formation energy against La and Lu, which keep it in the valence. We haven't measured them in BLYP. A frozen 4f shell overstates the lanthanides' contraction. In our r²SCAN tests against measured cells, insulators' volumes were typically 2% too large with Pr or Nd and 1 to 2% too small with Dy to Tm, against 0.5% too large with Y, La or Lu.", "Our PAW files hold the 4f electrons of Er in the core, as those of a trivalent ion, so its 4f moments and levels are left out unless a method treats that shell by name."]}, "notes": ["Er is calculated as trivalent, with its 4f electrons held in the core, so their moment and levels are left out. Its PAW file is pslibrary's, regenerated by Quantum ESPRESSO 7.5's atomic code with an added f projector that was set by agreement with VASP.", "Holding 4f in the core can leave false steps in formation energy against La and Lu, which keep it in the valence. We haven't measured them in BLYP. A frozen 4f shell overstates the lanthanides' contraction. In our r²SCAN tests against measured cells, insulators' volumes were typically 2% too large with Pr or Nd and 1 to 2% too small with Dy to Tm, against 0.5% too large with Y, La or Lu."], "structure": {"cell": {"a": 12.14}, "sites": [["Er", "24c", 0.125, 0, 0.25], ["Al", "16a", 0, 0, 0], ["Al", "24d", 0.375, 0, 0.25], ["O", "96h", 0.0298, 0.0504, 0.6496]], "relaxed_in": "BLYP", "starting_structure": "a measured one from the Crystallography Open Database", "before_relaxation": {"space_group": "Ia-3d", "cell": {"a": 11.983}, "sites": [["Er", "24c", 0.125, 0, 0.25], ["Al", "16a", 0, 0, 0], ["Al", "24d", 0.375, 0, 0.25], ["O", "96h", 0.0303, 0.051, 0.649]]}}, "values": {"volume_Å3_per_atom": 11.18, "density_g_per_cm3": 6.15, "formation_energy_eV_per_atom": -3.468, "band_gap_eV": 4.84, "least_direct_gap_eV": 4.84, "magnetic_order_without_4f_moments": "none"}, "measured": ["Measured at 295 K: a = 11.983 Å (Dobrzycki et al., Inorganic Chemistry, 2004; COD 4312132). The relaxed volume is 4.0% larger. In the measured cell, the relaxed fractional coordinates put every atom within 0.02 Å of its measured place."], "notes_on_the_results": {"notes": ["Relaxed Er₃Al₅O₁₂: space group Ia-3d, 80 atoms in the primitive cell, 11.18 Å³ per atom, 6.15 g/cm³", "Neighbours: Er has 8 O (4 at 2.32 and 4 at 2.47 Å). Al1 has 6 O at 1.95 Å [AlO₆ octahedron, angles 87 to 93°]. Al2 has 4 O at 1.79 Å [AlO₄ tetrahedron, angles 99 to 115°]. O has 2 Al at 1.79 and 1.95 Å (130° apart) and 2 Er at 2.32 and 2.47 Å. The shortest Er–Al distance is 3.04 Å, Al–Al 3.39 Å and Er–Er 3.72 Å.", "Formation energy: −3.468 eV per atom, from hcp Er (space group P6_3/mmc), fcc Al (space group Fm-3m) and O₂ molecules.", "Magnetism: no moments survive from a start with parallel spins. Er's 4f moment is left out, since its 4f electrons are held in the core.", "Band gap (BLYP): 4.84 eV, direct, at Γ."]}, "run_times": {"this_calculation": ["The learned potential PET-OMat, first guess at the structure, which DFT may not use (80 atoms): 11 s on 4 vCPUs (Intel Xeon).", "Our DFT code, BLYP single point, 2 runs (80 atoms): 12 s (4×4×4 k-mesh) and 31 s (3×3×3 k-mesh, spin-polarised) on 16 vCPUs.", "Our DFT code, BLYP relaxation (80 atoms, 3×3×3 k-mesh, 6 steps): 66 s on 16 vCPUs (AMD EPYC).", "Our DFT code, BLYP single point with band energies, 3 runs (80 atoms, 3×3×3 k-mesh): from 16 s (bands at 2 k-points) to 23 s (bands at 8 k-points) on 16 vCPUs, summing to 59 s.", "Together these used 46 vCPU-minutes."]}}